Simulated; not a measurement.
{"film": "amorphous SiOₓ with x = 1.75", "guest": "Sr", "method": "Plane-wave PAW DFT in our DFT code, at Γ, in fixed periodic cells with one added atom of the guest. Many starts were proposed by a learned potential, and r²SCAN found every structure here, with a cutoff of 330 eV, coarse grids and a held total spin. Energies are single points at those structures, with a free spin and the program's search for lower electronic states, in r²SCAN, r²SCAN+rVV10 and PBEsol at 570 eV, and in HSE06 and DD-PBE0 at 510 eV. (The cutoffs are smooth, and the program's warnings quote their upper ends, 10% higher.) Another method may prefer another site, spin or path than r²SCAN's. DD-PBE0 is PBE0 with 1/ε∞ of exact exchange, here 0.43. A full shell with a wide gap was tested for a magnetic state only in r²SCAN. There is no spin–orbit coupling, and no thermal or zero-point term. A cell's highest filled and lowest empty Kohn–Sham levels are given where they lie at the guest, shifted for its images, which can put them outside the gap.", "cells": "The film is modelled by 5 periodic cells, with no surface, which were chosen from 12 for a low energy and a wide gap. Each was built from chosen groups, with no dangling bond, by Wooten, Winer and Weaire's bond switching on our own rough springs, at a chosen 2.2 g/cm³, so its chemistry is assumed, and a deposited film has more defects. The learned potential PET-MAD-S 1.6 then relaxed each, with or without a brief anneal, and kept whichever of 30 or more local disturbances lowered it, and r²SCAN+rVV10 relaxed it to zero stress. This record uses 2 of them.", "check_against_measurements": "We found no measured energy of solution or charge level to check these against. Ten ions' bonds in silica, two silicate glasses and As₂Se₃ were a mean of 3.7% from those in X-ray absorption, and mostly too long, which missed our mark of 3%. The measured ions have compensating charges nearby, which these lack, and six are in a glass of another composition.", "known_errors": "Cells scatter by a median 0.14 eV, and in 10 trials another seed's first search moved the stablest energy by a mean of 0.15 eV (each about 6% of a typical one), and at worst by 0.65 eV. In cells four times as large, 9 energies at charge +1 moved by a mean of 0.02 eV (about 1%), 16 at +2 by 0.10 eV (2%), and 10 at higher charges by 0.25 eV (5%), and at worst by 0.53 eV. About a tenth of charged sites have a potential that is centred away from the guest, and can be further off. VASP's r²SCAN, at the same structures, differed from 21 energies of solution by a mean of 0.04 eV (1.5%). A search twice as hard found a site over 0.1 eV lower for 16 of 81 charges, and ended that much higher for 3. Real films have rarer and deeper sites, and other defects, than a few small cells do, and their density may differ.", "film_alone": {"atoms_in_a_cell": {"Si": 40, "O": 70}, "density_g_per_cm3": 2.28, "r²SCAN_permittivity_at_Γ_as_a_median_of_three_cells": {"static": 4.16, "optical": 2.35}, "gap_at_Γ_eV": {"r²SCAN": 4.88, "r²SCAN+rVV10": 4.83, "PBEsol": 4.38, "HSE06": 5.78, "DD-PBE0": 8.06}}, "definitions": "An energy of solution is that of moving one atom from its own crystal (fcc Sr, relaxed in each semilocal method on a dense mesh), or from the vacuum, to the lowest site found in a cell. Any electrons go to or from the middle of that method's gap. A real contact sets another Fermi level, and each eV higher adds the charge × 1 eV, so a negative energy needn't mean that the metal dissolves. A charge is the whole cell's, and needn't be the guest's oxidation state. Its images are corrected by Kumagai and Oba's scheme. Charges from 0 to +2 were tried. A learned potential relaxed over 100 starts in a cell, in its voids and its bonds, and at each charge r²SCAN relaxed the lowest few and some others. The guest replaces no atom, so a slow reaction with the film could end lower. A charge has values only if r²SCAN leaves no loose electron, hole or spin in the film in at least half of the cells, though the film's own bonds may take up or give a pair of electrons. A level under 0 or over the gap lies in a band. Two of the film's atoms count as bonded up to 0.33 Å over their covalent radii's sum, unless both are Si, Ge, B or P and they share two or more N, O or C neighbours. A bond is listed as broken or made only if their distance also changes by over 0.5 Å, and a metal's contacts with metals, Si or Ge aren't listed.", "stablest_charge_at_mid-gap": {"r²SCAN": "+2", "r²SCAN+rVV10": "+2", "PBEsol": "+2", "HSE06": "+2", "DD-PBE0": "+2"}, "its_mean_energy_of_solution_eV": {"from_its_crystal": {"r²SCAN": -0.91, "r²SCAN+rVV10": -1.13, "PBEsol": -0.79}, "from_the_free_atom": {"r²SCAN": -2.74, "r²SCAN+rVV10": -3.11, "PBEsol": -2.61, "HSE06": -2.42, "DD-PBE0": -2.73}}, "mean_charge_levels_over_the_valence_edge_eV": {"r²SCAN": {"+2/0": 2.51}, "r²SCAN+rVV10": {"+2/0": 2.48}, "PBEsol": {"+2/0": 2.22}, "HSE06": {"+2/0": 3.09}, "DD-PBE0": {"+2/0": 4.43}}, "methods_agree_on": {"the_stablest_charge": true, "the_sign_from_its_crystal": true, "the_sign_from_the_free_atom": true}, "by_charge": {"0": {"mean_from_its_crystal_eV": {"r²SCAN": -0.78, "r²SCAN+rVV10": -0.99, "PBEsol": -0.74}, "mean_from_the_free_atom_eV": {"r²SCAN": -2.6, "r²SCAN+rVV10": -2.97, "PBEsol": -2.55, "HSE06": -2.01, "DD-PBE0": -1.93}, "r²SCAN_lowest_sites": {"cell 1": {"from_its_crystal_eV": -0.82, "film's_bonds_changed": {"broken": {"Si–O": 1}}, "neighbours_Å": "O 2.25, O 2.54, O 2.58, O 2.59, O 2.64, O 2.66, O 2.69", "cell's_moment_μB": 0, "highest_filled_level": {"over_the_film's_valence_edge_eV": 1.55, "share_on_the_guest": 0.0}, "atoms_within_3.6_Å_of_the_guest_xyz": "O -0.97 0.67 1.92; O 2.39 0.11 0.84; O 1.71 -1.85 -0.58; O 0.29 2.57 0.12; O 0.90 -1.75 1.76; O -2.06 1.61 -0.50; O -2.10 -1.67 -0.08; Si 2.49 -1.66 1.00; Si -1.22 3.01 -0.35; O 1.81 1.18 -2.48; Si 0.74 -3.04 -1.07; Si -1.41 -3.20 -0.11"}, "cell 2": {"from_its_crystal_eV": -0.73, "film's_bonds_changed": {"broken": {"Si–O": 1}}, "neighbours_Å": "O 2.28, O 2.50, O 2.57, O 2.69, O 2.97, O 2.98", "cell's_moment_μB": 0, "highest_filled_level": {"over_the_film's_valence_edge_eV": 1.77, "share_on_the_guest": 0.01}, "atoms_within_3.6_Å_of_the_guest_xyz": "O 0.50 2.05 -0.85; O -0.06 -0.30 2.49; O 2.01 0.77 1.40; O 0.90 -1.56 -2.00; O 2.45 -1.56 0.60; O -0.52 -2.90 -0.45; O -1.87 2.52 0.08; Si 3.21 -0.11 0.82; Si -0.51 3.23 -0.61; Si 1.42 0.54 3.05; Si 0.66 -3.11 -1.55"}}}, "+2": {"mean_from_its_crystal_eV": {"r²SCAN": -0.91, "r²SCAN+rVV10": -1.13, "PBEsol": -0.79}, "mean_from_the_free_atom_eV": {"r²SCAN": -2.74, "r²SCAN+rVV10": -3.11, "PBEsol": -2.61, "HSE06": -2.42, "DD-PBE0": -2.73}, "r²SCAN_lowest_sites": {"cell 1": {"from_its_crystal_eV": -0.73, "charge_correction_in_that_eV": 1.59, "film's_bonds_changed": "none", "neighbours_Å": "O 2.50, O 2.52, O 2.62, O 2.68, O 2.77, O 2.81, O 2.85", "cell's_moment_μB": 0, "atoms_within_3.6_Å_of_the_guest_xyz": "O 2.02 0.08 -1.47; O 0.07 -0.93 2.34; O -2.00 1.61 -0.52; O -0.83 -0.98 -2.35; O -1.24 -2.36 0.74; O 0.96 2.62 0.33; O 1.11 -2.29 -1.29; Si -1.34 -1.82 2.30; O 0.35 1.30 -2.98; O -2.41 1.13 1.94; Si -2.13 2.39 0.96; Si 2.49 -1.48 -1.67; Si -0.22 -2.52 -2.24; Si 1.87 1.43 -2.44; Si -0.88 0.32 -3.38"}, "cell 2": {"from_its_crystal_eV": -1.09, "charge_correction_in_that_eV": 1.68, "film's_bonds_changed": "none", "neighbours_Å": "O 2.59, O 2.69, O 2.72, O 2.80, O 2.93, O 2.95, O 3.05", "cell's_moment_μB": 0, "atoms_within_3.6_Å_of_the_guest_xyz": "O 2.15 -0.14 -1.43; O -0.81 -0.09 -2.57; O 1.76 -2.07 0.02; O 0.72 2.69 0.25; O 1.34 1.15 2.34; O -2.72 -0.68 -0.92; O -0.97 2.01 2.07; Si 0.56 2.55 1.88; Si -2.11 -1.12 -2.39; Si 2.85 -1.61 -1.13; O 1.66 2.42 -2.03"}}}}, "charges_with_no_value": {"+1": "In r²SCAN an electron lies in the film, away from the guest, in most or all of the cells."}, "run_times": ["the guest's starting places, by geometry alone, 2 runs: 8 to 11 s each on 4 vCPUs (AMD EPYC 9755).", "relaxations with a learned potential, and not DFT, 12 runs (111 atoms): 3 to 23 s each on one shared H100.", "relaxations at each charge, in r²SCAN at the searches' cutoff, in our DFT code, 2 runs (111 atoms): 37 to 41 s each on one H100.", "single points in r²SCAN, then r²SCAN+rVV10, then PBEsol, with the search for lower states, in our DFT code, 6 runs (110 to 111 atoms): 52 to 99 s each on 8 vCPUs (AMD EPYC, AMD EPYC 9755).", "single points in HSE06, then DD-PBE0, with the search for lower states, in our DFT code, 2 runs (110 atoms): 16 to 18 s each on one H200.", "single points in HSE06, then DD-PBE0, with the search for lower states, in our DFT code, 4 runs (111 atoms): 14 to 30 s each on one H100.", "relaxations of the film with the guest taken out, in r²SCAN at the searches' cutoff, in our DFT code, 2 runs (110 atoms): 129 to 153 s each on 4 vCPUs (AMD EPYC 9755).", "the free atom in r²SCAN, in our DFT code (1 atoms): 42 s on 8 vCPUs (AMD EPYC).", "the free atom in r²SCAN+rVV10, in our DFT code (1 atoms): 44 s on 8 vCPUs (AMD EPYC).", "the free atom in PBEsol, in our DFT code (1 atoms): 8 s on 8 vCPUs (AMD EPYC).", "the free atom in HSE06, in our DFT code (1 atoms): 36 s on 8 vCPUs (AMD EPYC).", "the free atom in DD-PBE0, in our DFT code (1 atoms): 70 s on 8 vCPUs (AMD EPYC 9755).", "the guest's own crystal, relaxed in r²SCAN, in our DFT code (1 atoms): 41 s on 8 vCPUs (AMD EPYC).", "the guest's own crystal, relaxed in r²SCAN+rVV10, in our DFT code (1 atoms): 44 s on 8 vCPUs (AMD EPYC).", "the guest's own crystal, relaxed in PBEsol, in our DFT code (1 atoms): 12 s on 8 vCPUs (AMD EPYC)."]}